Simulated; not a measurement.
{"formula": "Li8TaO6", "space_group": "P-1", "property": "effective masses", "method": {"name": "r²SCAN without spin–orbit coupling or phonons, as the bare bands' conductivity masses, averaged over each edge's carriers at 300 K", "program": "The DFT code and BoltzTraP2 26.3.1", "known_error": "We have no test on magnets or on bands as narrow as its electrons' and holes', whose masses depend strongly on the functional, and whose real carriers often hop as small polarons."}, "notes": ["A carrier's mass is the harmonic mean over directions.", "The distance to the next band is the least at one k-point, among the states within 0.1 eV of the edge.", "Spin–orbit coupling on its heavy atoms can change the masses markedly.", "The moments are held in their order, which a real crystal may have lost at 300 K. Another order, even of nearly the same energy, can halve or double a heavy mass.", "The remaining notes are on the crystal's structure and ground state.", "The magnetic orders were compared without spin–orbit coupling, which is strong on Ta, and can change which is lowest.", "r²SCAN can choose the wrong magnetic order, or give one to a crystal that really has none."], "caution": "Some of these results are doubtful; see the notes after them.", "values": {"electron_mass_mₑ": 5.6, "electron_masses_by_direction_mₑ": {"at 2° from a": 2.3, "at 14° from the normal to the ab plane": 16, "at 3° from the normal to the ac plane": 26}, "electron_density_of_states_mass_mₑ": 5.6, "effective_density_of_conduction_states_at_300_K_per_cm3": 3.3e+20, "distance_to_the_next_conduction_band_of_its_spin_eV": 0.17, "hole_mass_mₑ": 13, "hole_masses_by_direction_mₑ": {"at 26° from the normal to the ac plane": 6.5, "at 11° from the normal to the ab plane": 19, "at 7° from a": 35}, "hole_density_of_states_mass_mₑ": 10, "effective_density_of_valence_states_at_300_K_per_cm3": 8e+20, "distance_to_the_next_valence_band_of_its_spin_eV": "over 3"}, "structure": {"cell": {"a": 5.33, "b": 5.446, "c": 5.932, "alpha": 91.01, "beta": 116.07, "gamma": 118.96}, "sites": [["Li", "2i", 0.1293, 0.2355, 0.636], ["Li", "2i", 0.2625, 0.4973, 0.3674], ["Li", "2i", 0.3009, 0.6301, 0.9745], ["Li", "2i", 0.4126, 0.8986, 0.6481], ["Ta", "1a", 0, 0, 0], ["O", "2i", 0.1291, 0.9052, 0.7542], ["O", "2i", 0.1541, 0.7629, 0.2442], ["O", "2i", 0.4783, 0.3917, 0.2388]], "relaxed_in": "r²SCAN", "starting_structure": "a calculated one from the Open Quantum Materials Database"}, "ground_state": {"method": "r²SCAN", "program": "dft", "energy_above_hull_meV_per_atom": 91, "magnetic_order": "antiferromagnetic"}, "notes_on_the_results": {"notes": ["Holes: 6.45 mₑ at 26° from the normal to the ac plane, 19.4 at 11° from the normal to the ab plane and 34.8 at 7° from a, with a harmonic mean of 12.8. Their density-of-states mass, with all bands and valleys, is 10.0 mₑ. At the edge's own wavevector, the next band of its spin lies 4.72 eV lower. Among the states within 0.1 eV of the edge, that vertical distance falls to about 4.43 eV.", "The gap of these bands, 0.69 eV, is well under HSE06's, 1.72, so their edges may be other states than the real ones, or have other shapes.", "The magnetic cell is twice as large as the crystal's primitive cell. That folds the bands, so the next band can be the same one, brought from another wavevector.", "The remaining notes are on the crystal's structure and ground state.", "The crystal's relaxation began in space group R-3 with 15 atoms in the primitive cell, and didn't keep that symmetry.", "Without a U, the gap in r²SCAN of a compound with moments on an open d shell can be several times too narrow."]}, "run_times": {"this_property": ["r²SCAN single point with band energies, 4 runs (30 atoms, 200 k-points, spin-polarised): from 31 s (bands at 114 k-points) to 52 s (bands at 320 k-points) on 16 vCPUs (AMD EPYC), summing to 2.8 min.", "BoltzTraP2, band interpolation and Boltzmann transport (30 atoms, 8 bands, 382 irreducible k-points): 4 s on 4 vCPUs (Intel Xeon).", "Together these used 44 vCPU-minutes."]}}